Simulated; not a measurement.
{"formula": "La3IrZn3", "space_group": "C2/m", "property": "Bader charges", "method": {"name": "r²SCAN, with Bader's analysis of the density", "program": "our DFT code", "known_error": "In our tests on over 100 crystals, our DFT code's and VASP's mean charges of an element differed by 0.01 e in the median, and by about 0.3 e at most, in perchlorates, where our DFT code's match a calculation with all the electrons."}, "notes": ["Sites are numbered by element in the order of the structure's list, and are given only where an element's atoms differ by 0.05 e or more.", "A Bader charge is not an oxidation state: in a salt it's usually smaller, and in an alloy it also counts how the atoms share the space.", "Our own script averages the atoms' charges, and gives any maximum of the density on a bond between two like atoms of a non-metal or metalloid to those atoms.", "Electrons between the atoms, as in an electride, count as an atom's unless the density has a maximum there.", "The values leave out spin–orbit coupling."], "values": {"mean_charges_e": {"La": 1.21, "Ir": -1.62, "Zn": -0.67}, "charges_of_unlike_sites_e": {"La1": 1.36, "La2": 1.02, "La3": 1.24, "Zn1": -0.18, "Zn2": -0.98, "Zn3": -0.85}, "mean_basin_volumes_Å3": {"La": 25.7, "Ir": 26.5, "Zn": 23.0}}, "structure": {"cell": {"a": 11.351, "b": 4.034, "c": 15.684, "beta": 106.06}, "sites": [["La", "4i", 0.0181, 0, 0.3894], ["La", "4i", 0.1317, 0, 0.9245], ["La", "4i", 0.2277, 0, 0.2411], ["Ir", "4i", 0.2915, 0, 0.6305], ["Zn", "4i", 0.3192, 0, 0.4647], ["Zn", "4i", 0.4135, 0, 0.9236], ["Zn", "4i", 0.4872, 0, 0.7726]], "relaxed_in": "r²SCAN", "starting_structure": "a calculated one from the Alexandria database"}, "ground_state": {"method": "r²SCAN", "program": "our DFT code", "energy_above_hull_meV_per_atom": 61, "magnetic_order": "none"}, "run_times": {"this_property": ["Our DFT code, r²SCAN single point with Bader charges (14 atoms, 288 k-points): 43 s on 16 vCPUs (AMD EPYC)."]}}